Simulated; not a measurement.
{"formula": "Ba8Ag", "space_group": "I4/mmm", "property": "orbital make-up of the electronic states", "method": {"name": "r²SCAN, with Löwdin's projections of the states", "program": "our DFT code", "known_error": "In our tests on 61 crystals, our DFT code and VASP agreed within 0.05 eV on a centre and 1 point on a share nine times in ten, but another choice of orbitals often changes a share by 10 to 60% of itself, and typically moves a centre by 0.1 eV, or by 0.3 for an early metal's d and 0.7 for a metal's p."}, "notes": ["Our DFT code projects the states on free atoms' orbitals, made orthogonal by Löwdin's method, and our own script averages over energy, so counts and shares are approximate.", "A shell's centre is the mean energy of the middle 80% of its filled states, over all its element's atoms, and its marks are the means around their 10% and 90% points. Its count includes its share of the bonds, so a formally empty shell has one too.", "Energies are from the Fermi level, and states are counted down to −12 eV, or −17 for Ba 5p. A shell may have gaps between its marks, so its centre is a mean and needn't be a level. Weight in a distant band can pull a mark far out, and the centre too.", "Densities of states are of both spins, and are converged to about 5%, except beside narrow peaks and in dips. Those at the Fermi level are averaged over about 0.1 eV, so beside a steep edge they take in its tail.", "The rest of the states lies in shells that aren't named, such as most elements' outer s, or in no orbital, as between the atoms. Most metals' empty p shells aren't projected on, so their neighbours' counts and shares take in part of that weight.", "The empty d shell of Ba is projected on for the shares, and not for the counts.", "The d shell of Ba is wide enough to take in part of the neighbours' states, so its weight at the Fermi level can be too high.", "These states are calculated without spin–orbit coupling, which would split Ba 5p."], "caution": "The crystal's structure or ground state is in some doubt; see the notes after the results.", "values": {"filled_shells": {"Ba 5p": {"electrons_per_atom": 6.0, "centre_eV": -14.65, "lower_mark_eV": -14.9, "upper_mark_eV": -14.4}, "Ag 4d": {"electrons_per_atom": 9.9, "centre_eV": -4.32, "lower_mark_eV": -4.4, "upper_mark_eV": -4.3}}, "states_at_the_fermi_level_per_eV_per_atom": 0.75, "mean_states_per_eV_per_atom_in_ranges_from_the_fermi_level": {"−1.5 to 0 eV": 0.99, "−0.3 to 0 eV": 0.93, "0 to 0.3 eV": 0.83, "0 to 1.5 eV": 1.83}, "shares_at_the_fermi_level_percent": {"Ba 5d": 83, "the rest": 17}, "states_at_the_fermi_level_per_eV_per_atom_of_its_element": {"Ba 5d": 0.7, "Ag 4d": 0.016}}, "structure": {"cell": {"a": 14.713, "c": 4.739}, "sites": [["Ba", "8h", 0.3571, 0.3571, 0], ["Ba", "8i", 0.335, 0, 0], ["Ag", "2a", 0, 0, 0]], "relaxed_in": "r²SCAN", "starting_structure": "a calculated one from the Alexandria database"}, "ground_state": {"method": "r²SCAN", "program": "our DFT code", "energy_above_hull_meV_per_atom": 67, "magnetic_order": "antiferromagnetic"}, "notes_on_the_results": {"notes": ["Within 1.5 eV of the Fermi level the density of states, per eV and atom and averaged over about 0.1 eV, is highest (2.58) at +1.15 eV. Within 1.5 eV of the Fermi level it is lowest (0.37) at the lower end of that range.", "The remaining notes are on the crystal's structure and ground state.", "Only some starts reach its moments, and DFT often gives such a metal moments that the real one lacks, so this one's may not be real."]}, "run_times": {"this_property": ["Our DFT code, r²SCAN single point with density of states, 2 runs (18 atoms, 72 k-points, 350-point k-mesh for the density of states, spin-polarised): 6.2 to 7.8 min each on 16 vCPUs (AMD EPYC).", "Of these, the runs added for the analysis of the shells (methods run: r²SCAN) used 2.1 vCPU-hours.", "Of these, the runs added for the analysis of the Fermi level (methods run: r²SCAN) used 1.7 vCPU-hours.", "A calculation may also rest on runs that weren't added for it."]}}